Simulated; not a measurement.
{"formula": "InP", "space_group": "F-43m", "property": "point defect", "of": {"defect": "Pb on In's site"}, "method": {"name": "HSE06 supercell at one k-point, with the atoms relaxed from where r²SCAN+rVV10 left them after a search in PBEsol, and corrected for its size, with r²SCAN+rVV10's changes of energy in a larger supercell of 128 atoms", "program": "VASP 6.6.1, with our DFT code for the band gap and the permittivities, our DFT code for the step to the valence-band top, and pydefect 0.10.1 for the correction", "known_error": "This sort of defect wasn't checked systematically, but donors' levels deeper than 0.1 eV were 0.3 eV from measured ones on average, and anion vacancies' 0.5 eV; those tests had no larger supercell and no relaxation in the hybrid. This method failed a later check on impurities of many sorts, though it would have passed without the cases in Ge. It missed 11 of 52 measured levels, and we allowed at most a fifth. With each missed one put at a band edge, it was off by 17% of the gap on average, and a guess of mid-gap by 24%. That leaves out 54 more, which it hadn't settled or hadn't been run for. Of the 33 in hosts other than Ge it missed 2, and was off by 9%, against that guess's 24%. Any check of this hybrid's levels against measurement, here or in the notes, used r²SCAN's step from the supercell's highest filled level to the valence-band top. None was repeated with the hybrid's own step, which is used here. That step is calculated in our DFT code, and is taken to be the same in VASP."}, "notes": ["Charges from +1 to −1 were calculated, in a supercell of 54 atoms whose images lie 12.5 Å apart. There, at one mean-value k-point, away from Γ, VASP relaxed twelve defect structures with PBEsol, and then, with r²SCAN+rVV10, the best at each charge that the defect held. A relaxation stops, often at its first step in the second functional, once it is predicted to gain under 4 meV more in the first or 8 meV in the second, and that gain is counted. One that runs out of steps may have up to 50 meV left. The size correction (after Kumagai and Oba) uses a static permittivity of 12.5.", "Spin–orbit coupling is left out, and could move a level in the 6p shell of Pb by half an eV or more, though hardly one in its 6s shell.", "Only the nearest neighbours are listed, so longer bonds may be left out."], "caution": "Some of these results are doubtful; see the notes after them.", "values": {"host_band_gap_eV": 1.42, "stable_charges": [1, 0], "further_charges_may_be_stable": true, "transition_levels": [{"charges": "+1/0", "above_valence_band_eV": null, "below_conduction_band_eV": null}]}, "structure": {"cell": {"a": 5.886}, "sites": [["In", "4a", 0, 0, 0], ["P", "4c", 0.25, 0.25, 0.25]], "relaxed_in": "r²SCAN+rVV10", "starting_structure": "a measured one from the Crystallography Open Database"}, "ground_state": {"method": "r²SCAN+rVV10", "program": "our DFT code", "energy_above_hull_meV_per_atom": 0, "magnetic_order": "none"}, "notes_on_the_results": {"notes": ["VASP then relaxed the perfect cell and four of the defect's structures in HSE06, on the same lattice but without dispersion forces. The perfect cell's atoms hardly moved. The valence-band top is the perfect cell's highest level, moved by HSE06's own step from its k-point to the true top, and the gap of 1.4 eV is HSE06's by our DFT code. The step from the perfect cell's highest filled level to the valence-band top is 0.14 eV, by two HSE06 runs in our DFT code on r²SCAN+rVV10's structures: the perfect supercell at its one k-point, and the crystal's own cell on a k-mesh. Having only one k-point shifts that level, usually downwards through the exact exchange, and counting the step from it cancels that error.", "With r²SCAN+rVV10, VASP also relaxed the states that are stable or nearly so in a larger supercell, of 128 atoms whose images lie 16.6 Å apart, and corrected them likewise. That changed their energies by 0.00 eV at +1 and −0.01 eV at 0. HSE06 wasn't run in that cell, and its energies at those charges are given the same changes.", "As the Fermi level rises through the gap, the defect's charge goes from +1 to 0. (+1/0) isn't settled: at a charge of 0, the study in r²SCAN, with self-interaction taken out, traps its electron, and the hybrid binds it less than that study does, and by under 0.6 eV if at all, starting from a structure from that study. It isn't known whether the defect can turn negative.", "Counting from the valence-band top, the study from r²SCAN+rVV10's energies, in the same gap, has (+1/0) at 1.08 eV. That study's energy at a charge of 0 isn't plain r²SCAN's, whose self-interaction tends to spread a carrier. The trapped electron's energy is taken from its orbital, as calculated in the same structure without that carrier. Not all of that study's levels are settled.", "At a charge of +1, it has 4 P at 2.61 Å, where In had 4 P at 2.55 Å.", "At a charge of −1 it can rearrange, but the best such structure that was found misses being stable by 0.42 eV where it comes nearest: it has 4 P at 2.74 to 3.18 Å, where In had 4 P at 2.55 Å, and lies 0.6 Å off the site, and one P atom has moved 1.2 Å away from the defect's site.", "The defect's own relaxation in HSE06 gained 0.00 eV at +1 and 0.02 eV at −1. With self-interaction taken out, the study in r²SCAN traps an electron 0.33 eV from the conduction-band bottom, at a charge of 0. Methods can differ by half an eV or more on such a carrier, even on one structure.", "These further numbers aren't settled. A state at a charge of 0 isn't counted, since a carrier is bound less than in r²SCAN with its self-interaction taken out. If it is counted, then by HSE06's own states, at +1, 0 and −1, (+1/0) lies 0.11 eV below the conduction-band bottom.", "No starting structure put a second electron into the first one's distortion, so a state with two may lie lower than any here, which would deepen its level or add one.", "The functionals r²SCAN+rVV10, HSE06 and DD-RSH-CAM agree that this defect can turn positive (a donor level), and that it is stable at a charge of +1 and 0. A level counts here however deep it is, and needn't dope the crystal. Further charges may be stable in each. No level has a value in two of them. These results aren't independent: each hybrid starts from r²SCAN+rVV10's structures and spins and tries no other charge, and r²SCAN+rVV10 takes HSE06's band edges. In this comparison HSE06's valence-band top rests on its own step from the supercell's k-point, and DD-RSH-CAM's on r²SCAN's, which can by itself part their levels.", "The remaining notes are on the crystal's structure and ground state.", "At its size, the gap in r²SCAN+rVV10 is typically 20 to 40% too narrow, by our tests, and can be under half the real one."]}, "run_times": {"this_property": ["Our DFT code, r²SCAN single point, 2 runs (2 atoms): 2 s (6×6×6 k-mesh) and 3 s (9×9×9 k-mesh) on 4 vCPUs (Intel Xeon).", "Our DFT code, r²SCAN single point with band energies, 3 runs (2 atoms): from 4 s (7×7×7 k-mesh, bands at 4 k-points) to 7 s (6×6×6 k-mesh, bands at 45 k-points) on 4 vCPUs, summing to 17 s.", "Our DFT code, HSE06 single point with band energies (2 atoms, 7×7×7 k-mesh, bands at 2 k-points): 11 s on 16 vCPUs (AMD EPYC).", "Our DFT code, r²SCAN DFPT Γ-point phonons, permittivity and Born charges with their ground state (2 atoms, 432 k-points, 2,000-point k-mesh for the density and further k-points of its own for the field's response): 14 s on 4 vCPUs (AMD EPYC).", "pydefect, finite-size charge corrections, 21 runs: 2 to 4 s each on 4 vCPUs (Intel Xeon), summing to 45 s.", "Our DFT code, HSE06 single point of the perfect supercell for the step to the valence-band top (54 atoms, 1 k-point): 25 s on 16 vCPUs (Intel Xeon).", "Our DFT code, HSE06 single point with band edges for the step to the valence-band top (2 atoms, 576 k-points): 11 s on 16 vCPUs (Intel Xeon).", "Its runs, timed or not, include those on the perfect crystal, and the semilocal search for the defect's structures."]}}